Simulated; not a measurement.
{"material": "amorphous Ga₀.₅Si₀.₅O₁.₅N₀.₁₇ on GaN", "family": "amorphous insulators on GaN and silicon carbide", "design": {"channel": "GaN", "host": "Si", "guest": "Ga", "share": 0.5, "nitrogen": 0.1}, "what": "band alignment of amorphous Ga₀.₅Si₀.₅O₁.₅N₀.₁₇ on GaN(0001)", "method": "The line-up is the mean of 10 stacks in r²SCAN, and the insulator's edges are the median of 6 vibrating cells in dielectric-dependent PBE0. All were quenched with the learned potential PET-MAD. The channel's edges are HSE06's, with spin–orbit coupling. The code is our DFT code, but for the channel's lattice and spin–orbit shift and the permittivity, which are VASP's. The interfaces are abrupt, with no interlayer. A stack has a gap if r²SCAN gives it over 0.3 eV at its one k-point. The others are averaged in, and the barriers are unsound if they are the majority. The optical permittivity is from r²SCAN in VASP.", "check_against_measurements": {"summary": "Barriers for holes were compared with 18 photoemission values from three groups, mostly of simple oxides on GaN. A change of insulator within one group's values was 0.63 eV off, against 1.03 eV for predicting no change, but among the metal oxides alone it was hardly better than predicting no change. Barriers for electrons failed the same check (1.6 eV off, no better than no change), and oxynitrides, the interface's own dipole and the other properties are unchecked.", "properties": {"barrier for holes": {"bar": "missed, with an error in a change of 0.63 eV, where 0.5 was allowed and predicting no change gives 1.03", "least_change_taken_as_resolved": "0.65 eV"}}, "failed": {"barrier for electrons": "an error in a change of 1.63 eV, against a bar of 0.50 and 1.60 for predicting no change"}}, "known_limit": "Against 12 measured cases on GaN and SiC, ten of this method's conduction edges were within about 0.8 eV, as often high as low. MgO's was about 3 eV too low, and that of an oxide of Al and Ti 1.5 eV too high. So a change in the barrier for electrons between insulators was no better than predicting none.", "caveats": ["By our own rule, a cell is partly crystallised if its cations' strongest Bragg peak is over half a perfect crystal's. Glassy ones have 0.15 to 0.4 of it, and some lie between.", "The hybrid's gaps of these glasses can miss those of real films by about 2 eV either way. Silica's is 9.9 eV against a measured 8.9 (Afanas'ev and Stesmans, 2000), and MgO's barriers on GaN are 2.3 eV for holes and 0.1 for electrons, against a measured 1.2 and 2.8 (Supardan and colleagues, 2019)."], "against_photoemission": "This very pair wasn't compared. In the check's Ga₂O₃ on GaN, the insulator's conduction edge over the channel's valence edge is 0.38 eV below one group's measured value, and the barrier for holes is within 0.1 eV of one group's measured value. In the check's SiO₂ on GaN, the barrier for holes is within 0.1 eV of the median of 2 series of measurements (whose values span 1.2 eV). Nitrogen moves the valence edge, and this design may miss by another amount.", "percent_of_stacks_with_a_gap": 90.0, "channel_gap_ev": 3.154, "values": {"electron_barrier_ev": 2.058, "hole_barrier_ev": 1.145, "insulator_gap_ev": 6.357, "density_g_cm3": 3.264, "optical_permittivity": 2.624}, "standard_errors_of_sampling": {"electron_barrier_ev": 0.124, "hole_barrier_ev": 0.125, "insulator_gap_ev": 0.076, "density_g_cm3": 0.02, "optical_permittivity": 0.015}, "partly_crystallised_but_counted_with_the_rest": {"stacks": "0 of 10", "cells_of_the_glass": "0 of 6"}, "definitions": "The barrier for holes is the channel's valence edge less the insulator's, and that for electrons is the insulator's conduction edge less the channel's. By our own rule, the glass's valence edge passes over one filled level for every 20 anions, which in oxides usually puts it 0.2 to 0.7 eV under the highest, and with nitrogen can put it further. Its conduction edge passes over up to as many empty levels that are spread over fewer than ten atoms.", "run_times": ["r²SCAN and HSE06 on the channel's crystal in our DFT code (4 atoms): 11 s on 16 vCPUs (Intel Xeon).", "melt, quench and vibrations of the glass with PET-MAD, 6 runs (123 atoms): 1,172 to 3,433 s each on 4 vCPUs (AMD EPYC, Intel Xeon).", "r²SCAN relaxation of the glass in our DFT code, 6 runs (123 atoms): 211 to 495 s each on 16 vCPUs (AMD EPYC, Intel Xeon).", "levels of the glass in our DFT code, once with HSE06 and twice with dielectric-dependent PBE0, 6 runs (123 atoms): 395 to 811 s each on 16 vCPUs (AMD EPYC, Intel Xeon).", "melt and quench of the insulator on the channel with PET-MAD, 10 runs (305 atoms): 1,363 to 1,988 s each on 16 vCPUs (AMD EPYC).", "r²SCAN relaxation of the stack in our DFT code, 10 runs (395 atoms): 344 to 1,067 s each on 16 vCPUs (Intel Xeon)."]}